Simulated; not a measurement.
{"formula": "LaTc2Si2B", "space_group": "P4/mmm", "property": "Bader charges", "method": {"name": "r²SCAN, with Bader's analysis of the density", "program": "our DFT code", "known_error": "In our tests on over 100 crystals, our DFT code's and VASP's mean charges of an element differed by 0.01 e in the median, and by about 0.3 e at most, in perchlorates, where our DFT code's match a calculation with all the electrons."}, "notes": ["A Bader charge is not an oxidation state: in a salt it's usually smaller, and in an alloy it also counts how the atoms share the space.", "Our own script averages the atoms' charges, and gives any maximum of the density on a bond between two like atoms of a non-metal or metalloid to those atoms.", "Electrons between the atoms, as in an electride, count as an atom's unless the density has a maximum there."], "structure": {"cell": {"a": 4.232, "c": 5.404}, "sites": [["La", "1a", 0, 0, 0], ["Tc", "2e", 0, 0.5, 0.5], ["Si", "2h", 0.5, 0.5, 0.2424], ["B", "1b", 0, 0, 0.5]], "relaxed_in": "r²SCAN", "starting_structure": "a calculated one from the Alexandria database"}, "values": {"mean_charges_e": {"La": 1.56, "Tc": -0.18, "Si": -0.3, "B": -0.61}, "mean_basin_volumes_Å3": {"La": 20.2, "Tc": 16.5, "Si": 17.2, "B": 9.2}}, "ground_state": {"method": "r²SCAN", "program": "our DFT code", "energy_above_hull_meV_per_atom": 0, "magnetic_order": "none"}, "run_times": {"this_property": ["Our DFT code, r²SCAN single point with Bader charges (6 atoms, 864 k-points): 30 s on 4 vCPUs (Intel Xeon)."]}}